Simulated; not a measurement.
{"formula": "Ti5TaCo4", "space_group": "P4/mmm", "property": "orbital make-up of the electronic states", "method": {"name": "r²SCAN, with Löwdin's projections of the states", "program": "our DFT code", "known_error": "In our tests on 61 crystals, our DFT code and VASP agreed within 0.05 eV on a centre and 1 point on a share nine times in ten, but another choice of orbitals often changes a share by 10 to 60% of itself, and typically moves a centre by 0.1 eV, or by 0.3 for an early metal's d and 0.7 for a metal's p."}, "notes": ["Our DFT code projects the states on free atoms' orbitals, made orthogonal by Löwdin's method, and our own script averages over energy, so counts and shares are approximate.", "A shell's centre is the mean energy of the middle 80% of its filled states, over all its element's atoms, and its marks are the means around their 10% and 90% points. Its count includes its share of the bonds, so a formally empty shell has one too.", "Energies are from the Fermi level, and states are counted down to −12 eV, or −17 for Ti 3d and Ta 5d. A shell may have gaps between its marks, so its centre is a mean and needn't be a level. Weight in a distant band can pull a mark far out, and the centre too.", "Densities of states are of both spins, and are converged to about 5%, except beside narrow peaks and in dips. Those at the Fermi level are averaged over about 0.1 eV, so beside a steep edge they take in its tail.", "The rest of the states lies in shells that aren't named, such as most elements' outer s, or in no orbital, as between the atoms. Most metals' empty p shells aren't projected on, so their neighbours' counts and shares take in part of that weight.", "These states are calculated without spin–orbit coupling, which would split Ta 5d.", "The remaining notes are on the crystal's structure and ground state.", "r²SCAN puts the magnetic metals Cr, Fe and Co too low in energy beside many of their compounds, so one that has been made can seem unstable, most of all where that element is among its competing phases.", "r²SCAN can give a metal moments that are too large, or that the real one lacks, and can choose the wrong order."], "caution": "The crystal's structure or ground state is in some doubt; see the notes after the results.", "values": {"filled_shells": {"Ti 3d": {"electrons_per_atom": 2.9, "centre_eV": -2.17, "lower_mark_eV": -4.1, "upper_mark_eV": -0.4}, "Ta 5d": {"electrons_per_atom": 4.2, "centre_eV": -1.89, "lower_mark_eV": -3.6, "upper_mark_eV": -0.6}, "Co 3d": {"electrons_per_atom": 7.8, "centre_eV": -2.63, "lower_mark_eV": -4.0, "upper_mark_eV": -1.4}}, "states_at_the_fermi_level_per_eV_per_atom": 0.68, "mean_states_per_eV_per_atom_in_ranges_from_the_fermi_level": {"−1.5 to 0 eV": 0.78, "−0.3 to 0 eV": 0.61, "0 to 0.3 eV": 0.74, "0 to 1.5 eV": 1.34}, "shares_at_the_fermi_level_percent": {"Ti 3d": 62, "Co 3d": 12, "Ta 5d": 8, "the rest": 17}, "states_at_the_fermi_level_per_eV_per_atom_of_its_element": {"Ti 3d": 0.85, "Ta 5d": 0.55, "Co 3d": 0.21}}, "structure": {"cell": {"a": 2.986, "c": 15.916}, "sites": [["Ti", "1a", 0, 0, 0], ["Ti", "2g", 0, 0, 0.1879], ["Ti", "2g", 0, 0, 0.3766], ["Ta", "1d", 0.5, 0.5, 0.5], ["Co", "2h", 0.5, 0.5, 0.0937], ["Co", "2h", 0.5, 0.5, 0.282]], "relaxed_in": "r²SCAN", "starting_structure": "a calculated one from the Alexandria database"}, "ground_state": {"method": "r²SCAN", "program": "our DFT code", "energy_above_hull_meV_per_atom": 17, "magnetic_order": "ferromagnetic", "kind_of_order_is_decided_in_this_method": false}, "notes_on_the_results": {"notes": ["Within 1.5 eV of the Fermi level the density of states, per eV and atom and averaged over about 0.1 eV, is highest (2.50) at +1.20 eV. Within 1.5 eV of the Fermi level it is lowest (0.54) at −0.30 eV.", "The remaining notes are on the crystal's structure and ground state.", "The magnetic order is undecided, since the lowest states are too close to rank with confidence."]}, "run_times": {"this_property": ["Our DFT code, r²SCAN single point with density of states (10 atoms, 432 k-points, 2,420-point k-mesh for the density of states, spin-polarised): 49 s on 16 vCPUs (AMD EPYC)."]}}